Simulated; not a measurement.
{"formula": "KNdTe4", "space_group": "P4/nbm", "property": "band gap under pressure", "method": {"name": "r²SCAN+rVV10, from cells of slightly less and more volume with the shape and atoms relaxed, at 0 K", "program": "our DFT code", "known_error": "In our tests of r²SCAN on nine mostly stiff crystals without moments, the gap's dE/d ln V was on average 1.0 eV from the measured one and its dE/dP 7 meV per GPa, though a soft crystal's error per GPa can be many times that; none of those tests used our PAW files with 4f in the core."}, "notes": ["With 4f held in the core, the band edges are those of the other electrons, and the real crystal may have a 4f level between them.", "The slopes leave out spin–orbit coupling, which can change them.", "The remaining notes are on the crystal's structure and ground state.", "Nd is calculated as trivalent, with its 4f electrons held in the core, so their moment and levels are left out. Its PAW file is pslibrary's, regenerated with an added f projector that was set by agreement with VASP.", "Without spin–orbit coupling, a narrow gap in r²SCAN+rVV10 of a compound of Sb, Te, Hg or Tl can be too wide as well as too narrow.", "The ground state's values with spin–orbit coupling are our DFT code's without it, plus the changes that VASP finds in r²SCAN, since our DFT code can't add it with our PAW files that hold 4f electrons in the core."], "caution": "Some of these results are doubtful; see the notes after them.", "structure": {"origin_choice": 2, "cell": {"a": 6.921, "c": 8.686}, "sites": [["K", "2a", 0.25, 0.25, 0], ["Nd", "2b", 0.25, 0.25, 0.5], ["Te", "8m", 0.1073, 0.8927, 0.2807]], "relaxed_in": "r²SCAN+rVV10", "starting_structure": "a measured one from the Crystallography Open Database"}, "values": {"gap_slope_with_pressure_meV_per_GPa": -20.4, "gap_slope_with_log_volume_eV": 0.56, "least_direct_gap_slope_with_log_volume_eV": 1.46, "hydrostatic_bulk_modulus_GPa": 27.3}, "ground_state": {"method": "r²SCAN+rVV10", "program": "our DFT code", "energy_above_hull_meV_per_atom": 0, "band_gap_eV": 0.43, "band_gap_with_spin_orbit_eV": 0.38, "magnetic_order_without_4f_moments": "none"}, "notes_on_the_results": {"notes": ["With 2% less and more volume (steps of 0.02 in ln V), and the shape and atoms relaxed, the pressure changes by +0.57 and −0.52 GPa, which is a bulk modulus of 27.3 GPa. Each 1% of volume changes a by 0.19% and c by 0.61%.", "The r²SCAN+rVV10 gap changes by −11 meV when squeezed and by +11 meV when stretched, so dE/d ln V is 0.56 eV and dE/dP is −20.4 meV per GPa.", "The least direct gap changes by −31 meV when squeezed and by +28 meV when stretched, so its dE/d ln V is 1.46 eV and its dE/dP is −53.4 meV per GPa.", "A slope of under 1 eV in the volume is within the method's error, so even its sign is unsure."]}, "run_times": {"this_property": ["Our DFT code, r²SCAN+rVV10 relaxation in a fixed cell, 5 runs (12 atoms, 96 k-points): from 11 s (1 step) to 22 s (4 steps) on 16 vCPUs (AMD EPYC), summing to 79 s.", "Our DFT code, r²SCAN+rVV10 single point with band energies, 3 runs (12 atoms, 64 k-points, bands at 32 k-points): 9 to 11 s each on 16 vCPUs (AMD EPYC), summing to 30 s.", "Together these used 29 vCPU-minutes."]}}